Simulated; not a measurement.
{"formula": "KUI2Br8", "space_group": "P-1", "property": "orbital make-up of the electronic states", "method": {"name": "r²SCAN+rVV10, with Löwdin's projections of the states", "program": "our DFT code", "known_error": "In our tests on 61 crystals, our DFT code and VASP agreed within 0.05 eV on a centre and 1 point on a share nine times in ten, but another choice of orbitals often changes a share by 10 to 60% of itself, and typically moves a centre by 0.1 eV, or by 0.3 for an early metal's d and 0.7 for a metal's p."}, "notes": ["Our DFT code projects the states on free atoms' orbitals, made orthogonal by Löwdin's method, and our own script averages over energy, so counts and shares are approximate.", "A shell's centre is the mean energy of the middle 80% of its filled states, over all its element's atoms, and its marks are the means around their 10% and 90% points. Its count includes its share of the bonds, so a formally empty shell has one too.", "Energies are from the valence-band top, and states are counted down to −12 eV, or −17 for K 3p, U 6d, I 5p and Br 4p. A shell may have gaps between its marks, so its centre is a mean and needn't be a level. Weight in a distant band can pull a mark far out, and the centre too.", "In reality the 5f states of U are much changed by spin–orbit coupling and by correlation, which are left out, so their figures are only a rough guide.", "The shares of the highest filled and the lowest empty state are means over any states that are degenerate with them. Those within 0.3 eV can differ, since a flatter band nearby can outweigh that state.", "The rest of the states lies in shells that aren't named, such as most elements' outer s, or in no orbital, as between the atoms. Most metals' empty p shells aren't projected on, so their neighbours' counts and shares take in part of that weight.", "The d shell of U is wide enough to take in part of the neighbours' states, so its weight in the filled states can be too high.", "These states are calculated without spin–orbit coupling, which would split Br 4p and I 5p.", "The remaining notes are on the crystal's structure and ground state.", "A partly filled 5f shell has several states in r²SCAN, and a calculation can end in one that is up to 0.1 eV per atom above the lowest, with another gap and another ranking of the magnetic orders.", "The ground state's moments on uranium are the spins alone, without the orbital moments that spin–orbit coupling brings. The real moments on uranium, and their order, may be quite different, or they may vanish.", "r²SCAN puts the filled 5f levels of uranium too high and the empty ones too low, so the real gap may be much wider than r²SCAN's, as it was by 1.5 to 2 eV in our tests of three dioxides.", "With spin–orbit coupling a gap in r²SCAN+rVV10 is usually too narrow, so it needn't be nearer the real one than the gap without.", "r²SCAN+rVV10 can choose the wrong magnetic order, or give one to a crystal that really has none."], "caution": "The crystal's structure or ground state is in some doubt; see the notes after the results.", "values": {"filled_shells": {"K 3p": {"electrons_per_atom": 6.0, "centre_eV": -12.62, "lower_mark_eV": -12.7, "upper_mark_eV": -12.6}, "U 6d": {"electrons_per_atom": 2.5, "centre_eV": null, "lower_mark_eV": null, "upper_mark_eV": -2.1}, "U 5f": {"electrons_per_atom": 2.8, "centre_eV": -1.23, "lower_mark_eV": -2.1, "upper_mark_eV": -0.4}, "I 5p": {"electrons_per_atom": 4.9, "centre_eV": -1.21, "lower_mark_eV": -4.3, "upper_mark_eV": -0.1}, "Br 4p": {"electrons_per_atom": 5.2, "centre_eV": -2.08, "lower_mark_eV": -3.5, "upper_mark_eV": -0.9}}, "shares_within_0.3_eV_of_the_valence_band_top_percent": {"I 5p": 67, "Br 4p": 30, "U 5f": 2, "the rest": 1}, "shares_within_0.3_eV_of_the_conduction_band_bottom_percent": {"U 5f": 71, "Br 4p": 24, "I 5p": 2, "the rest": 2}, "shares_of_the_highest_filled_state_percent": {"I 5p": 61, "Br 4p": 38, "the rest": 1}, "shares_of_the_lowest_empty_state_percent": {"U 5f": 74, "Br 4p": 19, "I 5p": 5, "the rest": 3}, "other_spins_edge_below_the_valence_band_top_eV": 0.01, "other_spins_edge_above_the_conduction_band_bottom_eV": 0.35, "top_and_bottom_have_opposite_spins": false}, "structure": {"cell": {"a": 6.756, "b": 8.35, "c": 9.016, "alpha": 102.45, "beta": 88.68, "gamma": 105.29}, "sites": [["K", "1a", 0, 0, 0], ["U", "1b", 0, 0, 0.5], ["I", "2i", 0.4581, 0.519, 0.7618], ["Br", "2i", 0.0576, 0.7792, 0.6598], ["Br", "2i", 0.1051, 0.8038, 0.2519], ["Br", "2i", 0.3994, 0.1825, 0.5523], ["Br", "2i", 0.4941, 0.1929, 0.052]], "relaxed_in": "r²SCAN+rVV10", "starting_structure": "a calculated one from the Alexandria database"}, "ground_state": {"method": "r²SCAN+rVV10", "program": "our DFT code", "energy_above_hull_meV_per_atom": 42, "magnetic_order": "ferromagnetic", "kind_of_order_is_decided_in_this_method": false}, "notes_on_the_results": {"notes": ["Part of U 6d lies far down, among the s bands, which pull its lower mark down to −14.4 eV, and can pull its centre too, which comes out at −4.67 eV, so neither is given as a value.", "The highest energy at which K 3p holds most of the states is −12.56 eV, and the next band begins 1.05 eV above that.", "The remaining notes are on the crystal's structure and ground state.", "The magnetic order is undecided, since the lowest states are too close to rank with confidence."]}, "run_times": {"this_property": ["Our DFT code, r²SCAN+rVV10 single point with density of states (12 atoms, 48 k-points, 441-point k-mesh for the density of states, spin-polarised): 2.9 min on 16 vCPUs (Intel Xeon)."]}}